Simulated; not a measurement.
{"formula": "C6H12N2S2", "space_group": "P2_1/c", "property": "Bader charges", "method": {"name": "r²SCAN+rVV10, with Bader's analysis of the density", "program": "our DFT code", "known_error": "In our tests on over 100 crystals, our DFT code's and VASP's mean charges of an element differed by 0.01 e in the median, and by about 0.3 e at most, in perchlorates, where our DFT code's match a calculation with all the electrons."}, "notes": ["Sites are numbered by element in the order of the structure's list, and are given only where an element's atoms differ by 0.05 e or more.", "A Bader charge is not an oxidation state: in a salt it's usually smaller, and in an alloy it also counts how the atoms share the space.", "Our own script averages the atoms' charges, and gives any maximum of the density on a bond between two like atoms of a non-metal or metalloid to those atoms.", "The remaining notes are on the crystal's structure and ground state.", "In a crystal of molecules, the gap in r²SCAN+rVV10 was typically 35 to 45% narrower than by G₀W₀ in our tests."], "structure": {"cell": {"a": 9.479, "b": 4.847, "c": 10.156, "beta": 123.11}, "sites": [["C", "4e", 0.0391, 0.1056, 0.0662], ["C", "4e", 0.2405, 0.6196, 0.8036], ["C", "4e", 0.3609, 0.09, 0.3035], ["H", "4e", 0.0422, 0.7128, 0.9695], ["H", "4e", 0.0599, 0.1571, 0.2724], ["H", "4e", 0.2433, 0.6889, 0.248], ["H", "4e", 0.2728, 0.6673, 0.9221], ["H", "4e", 0.3859, 0.2617, 0.3834], ["H", "4e", 0.48, -0.0019, 0.3333], ["N", "4e", 0.071, 0.5016, 0.712], ["S", "4e", 0.2488, 0.2096, 0.1013]], "relaxed_in": "r²SCAN+rVV10", "starting_structure": "a measured one from the Crystallography Open Database"}, "values": {"mean_charges_e": {"C": 0.19, "H": 0.11, "N": -1.12, "S": -0.12}, "charges_of_unlike_sites_e": {"C1": 0.34, "C2": 0.35, "C3": -0.11, "H1": 0.06, "H2": 0.42, "H3": 0.04, "H4": 0.05, "H5": 0.04, "H6": 0.06}, "mean_basin_volumes_Å3": {"C": 7.9, "H": 5.8, "N": 12.2, "S": 26.4}}, "ground_state": {"method": "r²SCAN+rVV10", "program": "our DFT code", "energy_above_hull_meV_per_atom": 147, "magnetic_order": "none"}, "notes_on_the_results": {"notes": ["The remaining notes are on the crystal's structure and ground state.", "Its volume ends 6% smaller than in the measured structure from which it began. The calculation leaves out thermal and zero-point expansion.", "Another structure of this formula, in space group C2/c, made of separate C₆H₁₀N₂ and SH groups, lies 16 meV per atom below the crystal."]}, "run_times": {"this_property": ["Our DFT code, r²SCAN+rVV10 single point with Bader charges (44 atoms, 96 k-points): 15 s on 16 vCPUs (AMD EPYC)."]}}